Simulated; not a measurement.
{"formula": "RbHgSbSe3", "space_group": "P2_1/c", "property": "surface energy and band edges", "of": {"face": "(0 0 1)", "termination": "Sb, with Se at 0.14 Å beneath it as cut"}, "method": {"name": "r²SCAN+rVV10 on a slab, with HSE06 for the band edges that are marked so", "program": "dft", "known_error": "In our tests on ten faces, ionisation energies were on average 0.4 eV off in HSE06 and 0.8 in r²SCAN, and up to 1.1 and 1.7 too low (MgO), and seven faces' affinities 0.3 and 0.4 eV off on average, and up to 0.9 and 1.2; the surface energy is untested."}, "notes": ["The band edges are the crystal's own, and leave out the face's states in the gap.", "The cut breaks 6.9 Rb–Se (3.45 to 3.66 Å), 2.3 Hg–Se (2.78 Å) and 2.3 Sb–Se (2.61 Å) bonds per nm², besides 2.3 Sb–Se (3.40 Å) contacts, for the two new faces together.", "The slab is bare and stoichiometric. A learned potential (PET-OMat) chose its cut and starting positions, from which r²SCAN+rVV10 relaxed it, with its middle held. A reconstruction may have been missed.", "The values leave out spin–orbit coupling.", "The remaining notes are on the crystal's structure and ground state.", "The gap in r²SCAN+rVV10 is typically 20 to 30% too narrow, by our tests."], "caution": "Some of these results are doubtful; see the notes after them.", "structure": {"cell": {"a": 7.716, "b": 11.276, "c": 8.885, "beta": 106.77}, "sites": [["Rb", "4e", 0.0083, 0.2364, 0.3786], ["Hg", "4e", 0.411, 0.7488, 0.4779], ["Sb", "4e", 0.4367, 0.0014, 0.2334], ["Se", "4e", 0.2241, 0.5504, 0.4558], ["Se", "4e", 0.2233, 0.5519, 0.9044], ["Se", "4e", 0.3647, 0.2295, 0.2165]], "relaxed_in": "r²SCAN+rVV10", "starting_structure": "a measured one from the Crystallography Open Database", "slab": {"atoms": 72, "thickness_A": 25.5, "surface_cell": {"a": 7.72, "b": 11.28, "gamma": 90.0}}}, "values": {"surface_energy_J_per_m2": 0.38, "ionisation_energy_eV": 4.53, "electron_affinity_eV": 3.23, "ionisation_energy_hse06_eV": 4.74, "electron_affinity_hse06_eV": 2.96, "gap_at_face_eV": 1.13, "filled_surface_states_above_valence_top_eV": 0.17, "tensile_surface_stress_averaged_over_directions_N_per_m": 0.0, "outer_atoms_move_out_from_slab_middle_A": {"Sb": -0.17}}, "ground_state": {"method": "r²SCAN+rVV10", "program": "dft", "energy_above_hull_meV_per_atom": 0, "magnetic_order": "none"}, "notes_on_the_results": {"notes": ["Relaxing forms new Sb–Se bonds of 2.59 Å in place of severed ones.", "It moves Hg atoms by up to 1.4 Å, so the values are of a face that has rearranged, and may no longer end as it was cut.", "Another cut of this face gives 0.39 J/m²."]}, "run_times": {"this_property": ["The learned potential PET-OMat, first guess at the structure, which DFT may not use (24 atoms): 11 s on 4 vCPUs (AMD EPYC).", "The learned potential PET-OMat, screening and relaxations of candidate slabs, 3 runs (at most 128 atoms): from 81 s (1 face) to 14 min (14 faces) on 16 vCPUs (AMD EPYC), summing to 18 min.", "r²SCAN+rVV10 relaxation in a fixed cell, 12 runs (cell with vacuum): from 34 s (24 atoms, 6 k-points, 7 steps) to 5.1 min (72 atoms, 6 k-points, 8 steps) on 16 vCPUs, summing to 23 min.", "r²SCAN+rVV10 single point, 18 runs: from 9 s (24 atoms, 4 k-points, cell with vacuum) to 5.4 min (72 atoms, 6 k-points, cell with vacuum) on 16 vCPUs (Intel Xeon), summing to 18 min.", "r²SCAN+rVV10 single point, 3 runs (24 atoms): from 33 s (18 k-points) to 39 s (4 k-points, cell with vacuum) on 4 vCPUs (Intel Xeon), summing to 1.9 min.", "r²SCAN+rVV10 single point with band energies, 7 runs: from 14 s (24 atoms, 24 k-points, bands at 1 k-point) to 8.8 min (120 atoms, 4 k-points, bands at 14 k-points, cell with vacuum) on 16 vCPUs (Intel Xeon), summing to 25 min.", "r²SCAN+rVV10 single point with band energies (24 atoms, 12 k-points, bands at 1 k-point): 31 s on 4 vCPUs (Intel Xeon).", "HSE06 single point with band energies (24 atoms, 20 k-points, bands at 2 k-points): 57 s on 32 vCPUs (Intel Xeon).", "HSE06 single point, 6 runs (cell with vacuum): from 60 s (24 atoms, 4 k-points) to 3.4 min (48 atoms, 4 k-points) on 16 vCPUs (Intel Xeon), summing to 12 min.", "Together these used 26 vCPU-hours.", "These runs were for 6 cuts of its faces together."]}}